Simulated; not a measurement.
{"formula": "SrO", "space_group": "Fm-3m", "property": "point defect", "of": {"defect": "Y on Sr's site"}, "method": {"name": "r²SCAN supercell at one k-point, searched from several starting structures in PBEsol, corrected for its size, and set against HSE06's band edges", "program": "VASP 6.6.1, with our DFT code for the band edges and the permittivity, and pydefect 0.10.1 for the correction", "known_error": "Twenty donors' levels were 0.15 eV from measured ones on average, but the seven deeper than 0.1 eV were 0.4 off and the worst 1.4; formation energies were 0.5 eV off for Schottky and Frenkel pairs, nearly all in halides, and a like calculation of neutral oxygen vacancies was 0.8 eV off."}, "notes": ["Charges from +1 to −1 were calculated, in a supercell of 54 atoms whose images lie 10.9 Å apart. There, at one mean-value k-point, away from Γ, VASP relaxed seven defect structures with PBEsol, and then, with r²SCAN, the best at each charge that the defect held. A relaxation stops, often at its first step in the second functional, once it is predicted to gain under 4 meV more in the first or 8 meV in the second, and that gain is counted. One that runs out of steps may have up to 50 meV left. The size correction (after Kumagai and Oba) uses a static permittivity of 17.0.", "A DX centre isn't ruled out, since the search has missed that deep state of charge −1 in other such donors. Only the nearest neighbours are listed, so longer bonds may be left out. HSE06 often makes so wide a gap too narrow, by a few tenths of an eV or, in the widest, by over 2 eV, so levels may lie further from one edge or both than is given, and one just inside the true gap may be missed. The edges' error also passes into the formation energies of charged states, and of those with a shallow or localised carrier.", "The remaining notes are on the crystal's structure and ground state.", "The gap in r²SCAN is typically 20 to 30% too narrow, by our tests."], "caution": "The crystal's structure or ground state is in some doubt; see the notes after the results.", "structure": {"cell": {"a": 5.16}, "sites": [["Sr", "4a", 0, 0, 0], ["O", "4b", 0.5, 0.5, 0.5]], "relaxed_in": "r²SCAN", "starting_structure": "a measured one from the Crystallography Open Database"}, "values": {"host_band_gap_eV": 4.8, "stable_charges": [1, 0], "transition_levels": [{"charges": "+1/0", "above_valence_band_eV": 4.77, "below_conduction_band_eV": 0.02, "kind": "shallow donor"}], "formation_energy_with_fermi_level_at_valence_band_top_eV": {"+1": -3.92, "0": 0.85}, "formation_energy_with_fermi_level_in_mid_gap_eV": -1.53, "growth_for_these_energies": {"favours_the_defect": "most", "chemical_potentials_from_elements_at_0_K_eV": {"Y": -0.79, "Sr": 0.0}, "in_equilibrium_with": ["elemental Sr", "solid SrY₂O₄ from the Materials Project"]}}, "ground_state": {"method": "r²SCAN", "program": "our DFT code", "energy_above_hull_meV_per_atom": 0, "magnetic_order": "none"}, "notes_on_the_results": {"notes": ["Aligned by the mean electrostatic potential, HSE06's valence-band top lies 0.74 eV below r²SCAN's, and its conduction-band bottom 0.31 eV above r²SCAN's, whose gap is 3.75 eV with the supercell's settings. Unless it is said below, a deep level stays put while those edges move, so its depth changes by that edge's shift.", "The level (+1/0) is shallow: no deeper state of its electron was found by a search that began in PBEsol, and a hydrogen-like model with a calculated band mass of 0.51 free-electron masses binds it by roughly 0.024 eV.", "At a charge of +1, it has 6 O at 2.36 Å, where Sr had 6 O at 2.58 Å.", "O₂ is taken as no richer than at 1000 K and 1 bar, and all else is at 0 K. With the Fermi level less than 3.92 eV above the valence-band top its energy is below zero, so it would form until it had pushed the Fermi level back.", "The remaining notes are on the crystal's structure and ground state.", "Learned potentials relaxed some other structures of this formula and put them higher, and DFT didn't calculate them, so one may still be lower."]}, "run_times": {"this_property": ["Our DFT code, r²SCAN single point (2 atoms, 7×7×7 k-mesh): 2 s on 4 vCPUs (AMD EPYC).", "Our DFT code, HSE06 single point with band energies (2 atoms, 5×5×5 k-mesh, bands at 2 k-points): 4 s on 16 vCPUs (AMD EPYC).", "Our DFT code, r²SCAN single point with band energies (2 atoms, 8×8×8 k-mesh, bands at 4 k-points): 2 s on 4 vCPUs (AMD EPYC).", "Our DFT code, r²SCAN DFPT Γ-point phonons, permittivity and Born charges with their ground state (2 atoms, 7×7×7 k-mesh, 7×7×7 k-mesh for the density and further k-points of its own for the field's response): 7 s on 4 vCPUs (AMD EPYC).", "pydefect, finite-size charge corrections, 6 runs: 2 to 3 s each on 4 vCPUs (Intel Xeon), summing to 14 s.", "Its runs, timed or not, include those on the perfect crystal, and any on an element, but not those behind its hull of competing phases."]}}